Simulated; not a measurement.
{"formula": "CaCoRuO6", "space_group": "P312", "property": "relaxed structure and formation energy", "method": {"name": "r²SCAN+U (U = 2.3 eV on Co)", "program": "dft", "known_error": "On oxides and halides with a U in our tests, it missed measured formation enthalpies by 0.03 eV per atom and volumes by 1% on average. Its competing phases and elements may have used any of our builds. Put on one zero, their energies agreed within 0.13 meV per atom in nine of ten, but about one magnetic run in fifty ended in another state."}, "notes": ["A learned potential took the relaxation's first steps, and DFT finished it. No distortion of lower symmetry was looked for, except any that an order of spins or orbitals brings, so the crystal may be unstable against one.", "The hull is built from a list of measured and predicted phases of these elements, in the same method. Most of those were relaxed by a learned potential and then loosely by DFT, which in a few left the potential's cell as it was.", "The energies of the metals with a U, and of O₂, F₂ and Cl₂, each have a shift that is fitted to measured formation enthalpies.", "The formation energy is relative to fcc Ca, Co's fitted energy, hcp Ru and O₂'s fitted energy.", "Our list of phases has no other structure of this formula, so none was compared.", "Its gap is called direct or indirect in the zone of the magnetic cell, which is twice as large as the crystal's primitive cell and folds its bands.", "The calculation leaves out spin–orbit coupling, which is strong on Ru, and can change or remove the moments, and with them the order and any gap.", "r²SCAN+U can choose the wrong magnetic order, or give one to a crystal that really has none."], "caution": "Some of these results are doubtful; see the notes after them.", "structure": {"cell": {"a": 4.986, "c": 4.964}, "sites": [["Ca", "1a", 0, 0, 0], ["Co", "1d", "1/3", "2/3", 0.5], ["Ru", "1f", "2/3", "1/3", 0.5], ["O", "6l", 0.003, 0.3816, 0.7089]], "relaxed_in": "r²SCAN+U (U = 2.3 eV on Co)", "before_relaxation": {"source": "a calculated one from the Alexandria database", "space_group": "P312", "cell": {"a": 5.053, "c": 5.007}, "sites": [["Ca", "1a", 0, 0, 0], ["Co", "1d", "1/3", "2/3", 0.5], ["Ru", "1f", "2/3", "1/3", 0.5], ["O", "6l", 0.0051, 0.3816, 0.709]]}}, "values": {"formation_energy_eV_per_atom": -1.544, "energy_above_hull_meV_per_atom": 72, "band_gap_eV": 0.25, "gap_is_direct": false, "least_direct_gap_eV": 0.38, "density_g_per_cm3": 4.6, "volume_Å3_per_atom": 11.87, "magnetic_order": "antiferromagnetic", "kind_of_order_is_decided_in_this_method": true, "net_moment_μB_per_formula_unit": 0.0, "dimensions_of_bonding": 3, "is_polar": false, "nearest_neighbours_Å": {"Co–O": 1.86, "Ru–O": 1.88, "Ca–O": 2.38}, "neighbours": {"Ca": "6 O at 2.38 Å [CaO₆ octahedron, angles 87 to 93°]", "Co": "6 O at 1.86 Å [CoO₆ octahedron, angles 80 to 97°]", "Ru": "6 O at 1.88 Å [RuO₆ octahedron, angles 79 to 97°]", "O": "1 Co at 1.86 Å, 1 Ru at 1.88 Å (Co–O–Ru 101°) and 1 Ca at 2.38 Å"}, "shortest_distances_of_other_pairs_Å": {"Co–Ru": 2.88, "Ca–Co": 3.8, "Ca–Ru": 3.8}, "lowest_mixture_of_other_formulas": [{"formula": "CaRuO4", "space_group": "Pbcn", "share_of_atoms": 0.667, "formation_energy_eV_per_atom": -1.915, "structure_is_from": "OQMD"}, {"formula": "Co3O4", "space_group": "Fd-3m", "share_of_atoms": 0.259, "formation_energy_eV_per_atom": -1.309, "structure_is_from": "the Materials Project"}, {"formula": "O2", "share_of_atoms": 0.074}], "energy_above_that_mixture_meV_per_atom": 72}, "notes_on_the_results": {"notes": ["Through its 6 O, Ca shares corners with 6 Co and 6 Ru. Through its 6 O, Co shares edges with 3 Ru, and corners with 6 Ca. Through its 6 O, Ru shares edges with 3 Co, and corners with 6 Ca.", "Occupations of the d shells' natural orbitals, out of 1 for each spin, with U = 2.3 eV on Co: Co, majority 0.98, 0.95, 0.94, 0.38, 0.37 and minority 0.99, 0.93 × 2, 0.38, 0.37.", "The crystal has moments on Ru, which has no U, and in our tests on such compounds so narrow a gap in r²SCAN+U was typically a seventh of HSE06's."]}, "run_times": {"relaxation_and_ground_state": ["The learned potential PET-OMat, first guess at the structure, which DFT may not use (9 atoms): 11 s on 4 vCPUs (AMD EPYC).", "r²SCAN+U single point, 20 runs (9 atoms): from 12 s (7×7×7 k-mesh, light settings) to 30 s (96 k-points, spin-polarised) on 4 vCPUs (AMD EPYC), summing to 6.6 min.", "r²SCAN+U single point, 13 runs (spin-polarised): from 12 s (18 atoms, 196 k-points, light settings) to 55 s (36 atoms, 300 k-points) on 16 vCPUs (AMD EPYC), summing to 5.0 min.", "r²SCAN+U search for the lowest filling of the orbitals, 2 runs (9 atoms, 3×3×3 k-mesh, spin-polarised, light settings): 70 to 92 s each on 4 vCPUs (AMD EPYC).", "r²SCAN+U relaxation, 11 runs (spin-polarised): from 11 s (9 atoms, 8×8×8 k-mesh, 2 steps) to 3.1 min (36 atoms, 128 k-points, 6 steps) on 16 vCPUs (AMD EPYC), summing to 9.6 min.", "r²SCAN+U single point (9 atoms, 7×7×7 k-mesh, spin-polarised, light settings): 41 s on 4 vCPUs (AMD EPYC).", "r²SCAN+U single point (18 atoms, 150 k-points, spin-polarised, light settings): 16 s on 16 vCPUs (AMD EPYC).", "r²SCAN+U single point with band energies, 2 runs (18 atoms, 196 k-points, spin-polarised): 31 s (bands at 52 k-points) and 72 s (bands at 185 k-points) on 16 vCPUs (AMD EPYC).", "Together these used 5.1 vCPU-hours."]}}